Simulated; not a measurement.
{"formula": "U4Re7Si6", "space_group": "Im-3m", "property": "Raman spectrum", "method": {"name": "harmonic modes at Γ, from force constants by displacements in r²SCAN", "program": "The DFT code, with our own scripts for the modes and their symmetries", "known_error": "In our tests on 8 metals, half of 23 measured Raman lines were met within 2.1%, but three were 13 to 15% off."}, "notes": ["Only a few kinds of bond are examined in naming a mode's motion, so it may also stretch others.", "The lines' areas aren't calculated.", "Scattering by magnons is left out.", "The k-points can move a metal's low modes far: in our tests a denser mesh raised one by half in one metal, and made a large imaginary one real in another.", "The vibrations are calculated without spin–orbit coupling, which can shift them with such heavy atoms.", "The remaining notes are on the crystal's structure and ground state.", "A partly filled 5f shell has several states in r²SCAN, and a calculation can end in one that is up to 0.1 eV per atom above the lowest, with another gap and another ranking of the magnetic orders. In our tests, r²SCAN's volumes for metals with moments on uranium ran from 4% too small to 7% too large.", "DFT can miss strong correlation in the 5f bands of uranium, so the real states at the Fermi level may be quite different.", "r²SCAN can give a metal moments that are too large, or that the real one lacks, and can choose the wrong order."], "caution": "Some of these results are doubtful; see the notes after them.", "structure": {"cell": {"a": 8.224}, "sites": [["U", "8c", 0.25, 0.25, 0.25], ["Re", "2a", 0, 0, 0], ["Re", "12d", 0.25, 0, 0.5], ["Si", "12e", 0.3115, 0, 0]], "relaxed_in": "r²SCAN", "starting_structure": "a measured one from the Crystallography Open Database"}, "values": {"lines_allowed_by_symmetry": 5, "strongest_line_cm-1": null, "strongest_line_percent_of_area": null, "strongest_line_efficiency_1e-9_per_cm_per_sr": null, "total_efficiency_1e-9_per_cm_per_sr": null, "lines": [{"frequency_cm-1": 143, "symmetry": "T2g", "kinetic_energy_and_motion": "Re 99%"}, {"frequency_cm-1": 166, "symmetry": "Eg", "kinetic_energy_and_motion": "Re 87%"}, {"frequency_cm-1": 342, "symmetry": "Eg", "kinetic_energy_and_motion": "Si 87%; stretches Re–Si"}, {"frequency_cm-1": 350, "symmetry": "T2g", "kinetic_energy_and_motion": "Si 99%; stretches Re–Si"}, {"frequency_cm-1": 376, "symmetry": "A1g", "kinetic_energy_and_motion": "Si 100%; stretches Re–Si"}], "optical_modes_by_where_symmetry_allows_them": {"Raman": "A1g + 2Eg + 2T2g", "infrared": "6T1u", "neither Raman nor infrared": "A2g + A2u + Eu + 2T1g + 3T2u"}}, "ground_state": {"method": "r²SCAN", "program": "dft", "energy_above_hull_meV_per_atom": 0, "magnetic_order": "ferromagnetic"}, "notes_on_the_results": {"notes": ["In r²SCAN the crystal has no gap, so any laser would be in resonance.", "A separate calculation of its harmonic spectrum, by frozen waves, found no imaginary mode at its own wavevectors.", "The remaining notes are on the crystal's structure and ground state.", "The ground state's moments on uranium are the spins alone, without the orbital moments that spin–orbit coupling brings. The real moments on uranium, and their order, may be quite different, and in many such metals they vanish.", "Spin–orbit coupling takes the ground state's density of states at the Fermi level from 0.51 to 0.61 per eV per atom.", "Spin–orbit coupling takes the ground state's largest spin moment from 0.75 to 0.51 μB."]}, "run_times": {"this_property": ["r²SCAN finite-difference Γ-point phonons with their ground state (17 atoms, 7×7×7 k-mesh, spin-polarised): 11 min on 16 vCPUs (Intel Xeon)."]}}